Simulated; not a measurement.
{"formula": "Ca2RuO4", "space_group": "P2_1/c", "property": "vacancy", "of": {"defect": "O vacancy", "site": ["O", "4e", 0.04, 0.6962, 0.8229], "charge": 0}, "method": {"name": "r²SCAN supercell, relaxed in a fixed cell", "program": "dft", "known_error": "In 25 pure metals the vacancy's energy was 0.3 eV from the measured one on average and up to 1.1 eV off, and O's in twelve oxides 0.8 eV and up to 1.9; no alloy or metallic compound was checked, and of magnetic compounds only two oxides, whose O vacancies were 0.3 and 0.9 eV too high."}, "notes": ["It is in a ferromagnetic supercell of 112 atoms that repeats every 8.5 Å.", "In the compound the chemical potential of O is at most its element's, and wherever it is lower, the vacancy costs less by as much.", "An element's sites are numbered in the order in which the structure lists them.", "The remaining notes are on the crystal's structure and ground state.", "Without a U, r²SCAN can turn an insulating oxide or halide with moments into a metal.", "r²SCAN can give a metal moments that are too large, or that the real one lacks, and can choose the wrong order."], "caution": "The crystal's structure or ground state is in some doubt; see the notes after the results.", "structure": {"cell": {"a": 6.587, "b": 5.392, "c": 5.359, "beta": 112.57}, "sites": [["Ca", "4e", 0.3018, 0.0145, 0.6794], ["Ru", "2a", 0, 0, 0], ["O", "4e", 0.04, 0.6962, 0.8229], ["O", "4e", 0.3313, 0.0541, 0.1442]], "relaxed_in": "r²SCAN", "starting_structure": "a calculated one from the Materials Project"}, "values": {"formation_energy_with_its_atom_put_in_its_element_eV": 3.83, "the_same_with_no_atom_moved_eV": 4.55, "element_as": "O₂ molecules", "change_of_net_moment_muB": 0.0}, "ground_state": {"method": "r²SCAN", "program": "dft", "energy_above_hull_meV_per_atom": 24, "magnetic_order": "ferromagnetic"}, "notes_on_the_results": {"notes": ["Of the sites that DFT relaxed, the cheapest is O1.", "Relaxing moves the nearest atoms: 2 Ru by 0.26 to 0.38 Å inwards; 1 Ca by 0.07 Å inwards. The distances that shorten by 0.4 Å or more, to under 3.6 Å, are 1 Ru–Ru from 3.80 to 3.13 Å and 1 O–O from 4.23 to 3.56 Å.", "A learned potential (PET-OMat) gave DFT its first guesses, and found no other low minimum by pushing the atoms around this vacancy. From the undistorted crystal, DFT reached the same energy. Also relaxed: another O1, 0.03 eV higher (its largest move is Ru's 0.40 Å and its shortest new contact is Ru–Ru at 3.12 Å); O2 from the undistorted crystal, 0.45 eV higher (its largest move is Ca's 0.43 Å and its shortest new contact is Ca–O at 2.48 Å); another O2 from the undistorted crystal, 0.48 eV higher (its largest move is Ca's 0.38 Å and its shortest new contact is Ca–O at 2.50 Å); O2 from its first guess, 0.59 eV higher; another O2 from its first guess, 0.60 eV higher. Part of that comparison is only on the relaxation's coarser k-points.", "The remaining notes are on the crystal's structure and ground state.", "The crystal's relaxation began in space group Cmce with 14 atoms in the primitive cell, and didn't keep that symmetry.", "The gap depends on the magnetic order: on the k-points of the final runs in r²SCAN, an order with opposed spins at +6.4 meV per Ru has a gap of about 0.6 eV, where the given order has none.", "The ground state leaves out spin–orbit coupling, which is strong on Ru, and can change or remove the moments, and with them the order and any gap."]}, "run_times": {"this_property": ["Choice of a supercell: 2 s on 16 vCPUs (AMD EPYC).", "The learned potential PET-OMat, relaxations of a supercell with a vacancy (111 atoms, 4 defect positions): 2.0 min on 16 vCPUs (AMD EPYC).", "r²SCAN relaxation in a fixed cell, 6 runs (111 atoms, 12 k-points, spin-polarised): from 4.2 min (7 steps) to 6.7 min (12 steps) on 16 vCPUs, summing to 34 min.", "r²SCAN relaxation in a fixed cell, 3 runs (12 k-points, spin-polarised): from 10 s (112 atoms, 6 steps) to 17 s (111 atoms, 14 steps) on one H100 GPU, summing to 38 s.", "r²SCAN single point, 4 runs (spin-polarised): from 7 s (111 atoms, 12 k-points) to 29 s (111 atoms, 105 k-points) on one H100 GPU, summing to 60 s.", "r²SCAN single point (56 atoms, 24 k-points, spin-polarised): 85 s on 4 vCPUs (AMD EPYC 9R45).", "r²SCAN single point, 2 runs (111 atoms, 12 k-points, spin-polarised): 2.1 to 2.8 min each on 16 vCPUs (AMD EPYC).", "r²SCAN single point (111 atoms, 105 k-points, spin-polarised): 9.6 min on 32 vCPUs (AMD EPYC).", "Together these used 16 vCPU-hours and 98 s of an H100.", "Its runs, timed or not, include those on the perfect crystal, but not any shared ones behind its element's energy."]}}